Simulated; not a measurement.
{"material": "amorphous Hf₀.₇Zn₀.₃O₁.₇ on 4H-SiC", "family": "amorphous insulators on GaN and silicon carbide", "design": {"channel": "4H-SiC", "host": "Hf", "guest": "Zn", "share": 0.3, "nitrogen": 0}, "what": "one periodic stack of amorphous Hf₀.₇Zn₀.₃O₁.₇ and 4H-SiC(0001), with two interfaces", "formula": "Hf26Zn11C120H24O75Si120", "method": "Quenched from the melt with the learned potential PET-MAD, and partly relaxed in r²SCAN with the channel's inner planes held. The barriers use this stack's line-up, HSE06 edges for the channel, and dielectric-dependent PBE0 edges for the vibrating glass. The channel is two mirrored halves, whose backs are capped with hydrogen and face each other across a gap.", "check_against_measurements": {"summary": "Barriers for holes were compared with 18 photoemission values from three groups, mostly of simple oxides on GaN. A change of insulator within one group's values was 0.63 eV off, against 1.03 eV for predicting no change, but among the metal oxides alone it was hardly better than predicting no change. Barriers for electrons failed the same check (1.6 eV off, no better than no change), and oxynitrides, the interface's own dipole and the other properties are unchecked.", "properties": {"barrier for holes": {"bar": "missed, with an error in a change of 0.63 eV, where 0.5 was allowed and predicting no change gives 1.03", "least_change_taken_as_resolved": "0.65 eV"}}, "failed": {"barrier for electrons": "an error in a change of 1.63 eV, against a bar of 0.50 and 1.60 for predicting no change"}}, "known_limit": "Against 12 measured cases on GaN and SiC, ten of this method's conduction edges were within about 0.8 eV, as often high as low. MgO's was about 3 eV too low, and that of an oxide of Al and Ti 1.5 eV too high. So a change in the barrier for electrons between insulators was no better than predicting none.", "caveats": ["By our own rule, a cell is partly crystallised if its cations' strongest Bragg peak is over half a perfect crystal's. Glassy ones have 0.15 to 0.4 of it, and some lie between.", "The hybrid's gaps of these glasses can miss those of real films by about 2 eV either way. Silica's is 9.9 eV against a measured 8.9 (Afanas'ev and Stesmans, 2000), and MgO's barriers on GaN are 2.3 eV for holes and 0.1 for electrons, against a measured 1.2 and 2.8 (Supardan and colleagues, 2019)."], "against_photoemission": "This very pair wasn't compared. In the check's HfO₂ on 4H-SiC, the insulator's conduction edge over the channel's valence edge is 0.23 eV above one group's measured value, and the barrier for holes is 0.57 eV above one group's measured value. This design may miss by another amount.", "quench_ps": 13.8, "partly_crystallised": false, "strongest_bragg_peak_of_the_cations": 0.351, "barriers_ev": {"electrons": 0.51, "holes": 1.93}, "r2scan_gap_at_one_k_point_ev": 2.881, "largest_force_left_ev_angstrom": 0.039, "structure_from_learned_potential": {"lattice_angstrom": [[9.228, 5.328, 0.0], [-9.228, 5.328, 0.0], [0.0, 0.0, 43.659]], "sites_fractional": [["Si", 0.9989, 0.5009, 0.6283], ["Si", 0.1678, 0.8362, 0.6282], ["Si", 0.0006, 0.0024, 0.6275], ["Si", 0.1681, 0.3364, 0.6283], ["Si", 0.333, 0.6659, 0.6301], ["Si", 0.3364, 0.173, 0.6275], ["Si", 0.5027, 0.5036, 0.6263], ["Si", 0.6722, 0.8377, 0.6273], ["Si", 0.4997, 0.0037, 0.6288], ["Si", 0.6684, 0.3357, 0.6281], ["Si", 0.8358, 0.6683, 0.6286], ["Si", 0.8328, 0.1676, 0.6284], ["C", 0.1679, 0.6681, 0.6147], ["C", 0.3344, 0.0038, 0.6137], ["C", 0.168, 0.1691, 0.6139], ["C", 0.3345, 0.5024, 0.6135], ["C", 0.5004, 0.8353, 0.6153], ["C", 0.5029, 0.3364, 0.6132], ["C", 0.6704, 0.6698, 0.6131], ["C", 0.8358, 0.0039, 0.613], ["C", 0.6665, 0.1685, 0.6137], ["C", 0.8336, 0.5017, 0.6138], ["C", 0.0007, 0.8349, 0.6137], ["C", 0.0001, 0.3347, 0.614], ["Si", 0.1671, 0.6668, 0.5707], ["Si", 0.3336, 0.0007, 0.5703], ["Si", 0.1668, 0.167, 0.5702], ["Si", 0.3332, 0.5006, 0.5702], ["Si", 0.4996, 0.8335, 0.5709], ["Si", 0.5005, 0.3336, 0.5699], ["Si", 0.6676, 0.6672, 0.57], ["Si", 0.8337, 0.0008, 0.57], ["Si", 0.6665, 0.1669, 0.5703], ["Si", 0.8332, 0.5003, 0.5703], ["Si", 0.9999, 0.8333, 0.5703], ["Si", 0.9999, 0.3335, 0.5705], ["C", 0.1667, 0.5, 0.5557], ["C", 0.3333, 0.8333, 0.5557], ["C", 0.1667, 1.0, 0.5557], ["C", 0.3333, 0.3333, 0.5557], ["C", 0.5, 0.6667, 0.5557], ["C", 0.5, 0.1667, 0.5557], ["C", 0.6667, 0.5, 0.5557], ["C", 0.8333, 0.8333, 0.5557], ["C", 0.6667, 1.0, 0.5557], ["C", 0.8333, 0.3333, 0.5557], ["C", 0.0, 0.6667, 0.5557], ["C", 0.0, 0.1667, 0.5557], ["Si", 0.1667, 0.5, 0.5124], ["Si", 0.3333, 0.8333, 0.5124], ["Si", 0.1667, 1.0, 0.5124], ["Si", 0.3333, 0.3333, 0.5124], ["Si", 0.5, 0.6667, 0.5124], ["Si", 0.5, 0.1667, 0.5124], ["Si", 0.6667, 0.5, 0.5124], ["Si", 0.8333, 0.8333, 0.5124], ["Si", 0.6667, 1.0, 0.5124], ["Si", 0.8333, 0.3333, 0.5124], ["Si", 0.0, 0.6667, 0.5124], ["Si", 0.0, 0.1667, 0.5124], ["C", 0.1667, 0.6667, 0.4979], ["C", 0.3333, 0.0, 0.4979], ["C", 0.1667, 0.1667, 0.4979], ["C", 0.3333, 0.5, 0.4979], ["C", 0.5, 0.8333, 0.4979], ["C", 0.5, 0.3333, 0.4979], ["C", 0.6667, 0.6667, 0.4979], ["C", 0.8333, 0.0, 0.4979], ["C", 0.6667, 0.1667, 0.4979], ["C", 0.8333, 0.5, 0.4979], ["C", 0.0, 0.8333, 0.4979], ["C", 0.0, 0.3333, 0.4979], ["Si", 0.1667, 0.6667, 0.4547], ["Si", 0.3333, 0.0, 0.4547], ["Si", 0.1667, 0.1667, 0.4547], ["Si", 0.3333, 0.5, 0.4547], ["Si", 0.5, 0.8333, 0.4547], ["Si", 0.5, 0.3333, 0.4547], ["Si", 0.6667, 0.6667, 0.4547], ["Si", 0.8333, 0.0, 0.4547], ["Si", 0.6667, 0.1667, 0.4547], ["Si", 0.8333, 0.5, 0.4547], ["Si", 0.0, 0.8333, 0.4547], ["Si", 0.0, 0.3333, 0.4547], ["C", 1.0, 0.5, 0.4404], ["C", 0.1667, 0.8333, 0.4404], ["C", 0.0, 0.0, 0.4404], ["C", 0.1667, 0.3333, 0.4404], ["C", 0.3333, 0.6667, 0.4404], ["C", 0.3333, 0.1667, 0.4404], ["C", 0.5, 0.5, 0.4404], ["C", 0.6667, 0.8333, 0.4404], ["C", 0.5, 1.0, 0.4404], ["C", 0.6667, 0.3333, 0.4404], ["C", 0.8333, 0.6667, 0.4404], ["C", 0.8333, 0.1667, 0.4404], ["Si", 1.0, 0.5, 0.397], ["Si", 0.1667, 0.8333, 0.397], ["Si", 0.0, 0.0, 0.397], ["Si", 0.1667, 0.3333, 0.397], ["Si", 0.3333, 0.6667, 0.397], ["Si", 0.3333, 0.1667, 0.397], ["Si", 0.5, 0.5, 0.397], ["Si", 0.6667, 0.8333, 0.397], ["Si", 0.5, 1.0, 0.397], ["Si", 0.6667, 0.3333, 0.397], ["Si", 0.8333, 0.6667, 0.397], ["Si", 0.8333, 0.1667, 0.397], ["C", 0.1667, 0.6667, 0.3826], ["C", 0.3333, 0.0, 0.3826], ["C", 0.1667, 0.1667, 0.3826], ["C", 0.3333, 0.5, 0.3826], ["C", 0.5, 0.8333, 0.3826], ["C", 0.5, 0.3333, 0.3826], ["C", 0.6667, 0.6667, 0.3826], ["C", 0.8333, 0.0, 0.3826], ["C", 0.6667, 0.1667, 0.3826], ["C", 0.8333, 0.5, 0.3826], ["C", 0.0, 0.8333, 0.3826], ["C", 0.0, 0.3333, 0.3826], ["H", 0.1667, 0.6667, 0.3581], ["H", 0.3333, 0.0, 0.3581], ["H", 0.1667, 0.1667, 0.3581], ["H", 0.3333, 0.5, 0.3581], ["H", 0.5, 0.8333, 0.3581], ["H", 0.5, 0.3333, 0.3581], ["H", 0.6667, 0.6667, 0.3581], ["H", 0.8333, 0.0, 0.3581], ["H", 0.6667, 0.1667, 0.3581], ["H", 0.8333, 0.5, 0.3581], ["H", 0.0, 0.8333, 0.3581], ["H", 0.0, 0.3333, 0.3581], ["Si", 0.9968, 0.5004, 0.0008], ["Si", 0.1626, 0.833, 0.0008], ["Si", 0.9988, 0.9992, 0.0004], ["Si", 0.1642, 0.3354, 0.9996], ["Si", 0.3321, 0.6669, 0.0013], ["Si", 0.3345, 0.1673, 0.9993], ["Si", 0.4982, 0.5036, 0.9977], ["Si", 0.6662, 0.84, 0.9989], ["Si", 0.4926, 0.9951, 0.0001], ["Si", 0.6646, 0.333, 0.9994], ["Si", 0.8304, 0.6665, 0.0007], ["Si", 0.834, 0.1693, 0.9991], ["C", 0.1649, 0.6674, 0.0146], ["C", 0.3297, 0.9999, 0.0147], ["C", 0.167, 0.1686, 0.0133], ["C", 0.3321, 0.4997, 0.0139], ["C", 0.4983, 0.8335, 0.0148], ["C", 0.4994, 0.3366, 0.0132], ["C", 0.6639, 0.6694, 0.013], ["C", 0.8337, 0.0031, 0.0141], ["C", 0.6636, 0.1649, 0.0131], ["C", 0.8295, 0.4992, 0.0144], ["C", 0.9971, 0.8324, 0.015], ["C", 0.9986, 0.3343, 0.0146], ["Si", 0.1664, 0.6668, 0.0579], ["Si", 0.3327, 0.0001, 0.0578], ["Si", 0.1669, 0.1672, 0.0572], ["Si", 0.3334, 0.4997, 0.0575], ["Si", 0.5001, 0.8335, 0.0578], ["Si", 0.4999, 0.3343, 0.0571], ["Si", 0.6658, 0.6671, 0.0571], ["Si", 0.8333, 0.0006, 0.0575], ["Si", 0.6662, 0.1663, 0.0571], ["Si", 0.8323, 0.4995, 0.0577], ["Si", 0.9995, 0.8332, 0.058], ["Si", 0.9997, 0.3331, 0.0577], ["C", 0.1667, 0.5, 0.072], ["C", 0.3333, 0.8333, 0.072], ["C", 0.1667, 1.0, 0.072], ["C", 0.3333, 0.3333, 0.072], ["C", 0.5, 0.6667, 0.072], ["C", 0.5, 0.1667, 0.072], ["C", 0.6667, 0.5, 0.072], ["C", 0.8333, 0.8333, 0.072], ["C", 0.6667, 1.0, 0.072], ["C", 0.8333, 0.3333, 0.072], ["C", 0.0, 0.6667, 0.072], ["C", 0.0, 0.1667, 0.072], ["Si", 0.1667, 0.5, 0.1153], ["Si", 0.3333, 0.8333, 0.1153], ["Si", 0.1667, 1.0, 0.1153], ["Si", 0.3333, 0.3333, 0.1153], ["Si", 0.5, 0.6667, 0.1153], ["Si", 0.5, 0.1667, 0.1153], ["Si", 0.6667, 0.5, 0.1153], ["Si", 0.8333, 0.8333, 0.1153], ["Si", 0.6667, 1.0, 0.1153], ["Si", 0.8333, 0.3333, 0.1153], ["Si", 0.0, 0.6667, 0.1153], ["Si", 0.0, 0.1667, 0.1153], ["C", 0.1667, 0.6667, 0.1298], ["C", 0.3333, 0.0, 0.1298], ["C", 0.1667, 0.1667, 0.1298], ["C", 0.3333, 0.5, 0.1298], ["C", 0.5, 0.8333, 0.1298], ["C", 0.5, 0.3333, 0.1298], ["C", 0.6667, 0.6667, 0.1298], ["C", 0.8333, 0.0, 0.1298], ["C", 0.6667, 0.1667, 0.1298], ["C", 0.8333, 0.5, 0.1298], ["C", 0.0, 0.8333, 0.1298], ["C", 0.0, 0.3333, 0.1298], ["Si", 0.1667, 0.6667, 0.173], ["Si", 0.3333, 0.0, 0.173], ["Si", 0.1667, 0.1667, 0.173], ["Si", 0.3333, 0.5, 0.173], ["Si", 0.5, 0.8333, 0.173], ["Si", 0.5, 0.3333, 0.173], ["Si", 0.6667, 0.6667, 0.173], ["Si", 0.8333, 0.0, 0.173], ["Si", 0.6667, 0.1667, 0.173], ["Si", 0.8333, 0.5, 0.173], ["Si", 0.0, 0.8333, 0.173], ["Si", 0.0, 0.3333, 0.173], ["C", 1.0, 0.5, 0.1873], ["C", 0.1667, 0.8333, 0.1873], ["C", 0.0, 0.0, 0.1873], ["C", 0.1667, 0.3333, 0.1873], ["C", 0.3333, 0.6667, 0.1873], ["C", 0.3333, 0.1667, 0.1873], ["C", 0.5, 0.5, 0.1873], ["C", 0.6667, 0.8333, 0.1873], ["C", 0.5, 1.0, 0.1873], ["C", 0.6667, 0.3333, 0.1873], ["C", 0.8333, 0.6667, 0.1873], ["C", 0.8333, 0.1667, 0.1873], ["Si", 1.0, 0.5, 0.2307], ["Si", 0.1667, 0.8333, 0.2307], ["Si", 0.0, 0.0, 0.2307], ["Si", 0.1667, 0.3333, 0.2307], ["Si", 0.3333, 0.6667, 0.2307], ["Si", 0.3333, 0.1667, 0.2307], ["Si", 0.5, 0.5, 0.2307], ["Si", 0.6667, 0.8333, 0.2307], ["Si", 0.5, 1.0, 0.2307], ["Si", 0.6667, 0.3333, 0.2307], ["Si", 0.8333, 0.6667, 0.2307], ["Si", 0.8333, 0.1667, 0.2307], ["C", 0.1667, 0.6667, 0.2451], ["C", 0.3333, 0.0, 0.2451], ["C", 0.1667, 0.1667, 0.2451], ["C", 0.3333, 0.5, 0.2451], ["C", 0.5, 0.8333, 0.2451], ["C", 0.5, 0.3333, 0.2451], ["C", 0.6667, 0.6667, 0.2451], ["C", 0.8333, 0.0, 0.2451], ["C", 0.6667, 0.1667, 0.2451], ["C", 0.8333, 0.5, 0.2451], ["C", 0.0, 0.8333, 0.2451], ["C", 0.0, 0.3333, 0.2451], ["H", 0.1667, 0.6667, 0.2696], ["H", 0.3333, 0.0, 0.2696], ["H", 0.1667, 0.1667, 0.2696], ["H", 0.3333, 0.5, 0.2696], ["H", 0.5, 0.8333, 0.2696], ["H", 0.5, 0.3333, 0.2696], ["H", 0.6667, 0.6667, 0.2696], ["H", 0.8333, 0.0, 0.2696], ["H", 0.6667, 0.1667, 0.2696], ["H", 0.8333, 0.5, 0.2696], ["H", 0.0, 0.8333, 0.2696], ["H", 0.0, 0.3333, 0.2696], ["O", 0.2627, 0.5977, 0.795], ["Hf", 0.5098, 0.1518, 0.9327], ["O", 0.8239, 0.4113, 0.8376], ["O", 0.6955, 0.4999, 0.7201], ["O", 0.6833, 0.9103, 0.8839], ["Zn", 0.692, 0.9157, 0.7481], ["O", 0.5939, 0.7418, 0.7722], ["O", 0.1523, 0.8247, 0.9626], ["O", 0.1675, 0.262, 0.7917], ["Hf", 0.7353, 0.756, 0.8762], ["O", 0.3389, 0.9399, 0.8474], ["O", 0.0602, 0.7753, 0.8409], ["Zn", 0.1293, 0.5732, 0.7616], ["O", 0.496, 0.1826, 0.7155], ["Hf", 0.506, 0.9313, 0.8726], ["O", 0.7823, 0.6226, 0.7848], ["O", 0.4971, 0.4233, 0.7868], ["Hf", 0.0085, 0.1636, 0.7597], ["Hf", 0.7631, 0.005, 0.927], ["O", 0.1001, 0.7545, 0.9024], ["O", 0.6505, 0.7313, 0.717], ["O", 0.4289, 0.4435, 0.7257], ["Hf", 0.9032, 0.7997, 0.8137], ["O", 0.9917, 0.9588, 0.8574], ["Hf", 0.8465, 0.8418, 0.6957], ["O", 0.7483, 0.8401, 0.8291], ["O", 0.8107, 0.0895, 0.7791], ["Hf", 0.6868, 0.4325, 0.8097], ["O", 0.8904, 0.9974, 0.7269], ["O", 0.111, 0.753, 0.7829], ["O", 0.5329, 0.5849, 0.8909], ["O", 0.2678, 0.3746, 0.8447], ["Hf", 0.4734, 0.056, 0.7628], ["O", 0.9995, 0.3714, 0.7805], ["Hf", 0.0854, 0.1696, 0.8729], ["O", 0.993, 0.9999, 0.6654], ["O", 0.1612, 0.3383, 0.9614], ["Zn", 0.7838, 0.0421, 0.8228], ["O", 0.362, 0.9748, 0.9055], ["O", 0.2704, 0.3421, 0.9059], ["O", 0.1763, 0.8501, 0.6655], ["Hf", 0.6793, 0.1694, 0.6955], ["O", 0.8164, 0.16, 0.6657], ["Hf", 0.0017, 0.3696, 0.9314], ["O", 0.3023, 0.913, 0.7341], ["Zn", 0.8081, 0.2768, 0.7631], ["O", 0.6564, 0.3269, 0.9614], ["Zn", 0.1052, 0.1721, 0.6938], ["Zn", 0.798, 0.2503, 0.8661], ["Hf", 0.3792, 0.5607, 0.9262], ["O", 0.1115, 0.5669, 0.8452], ["O", 0.4969, 0.5149, 0.9593], ["O", 0.8196, 0.3403, 0.7202], ["Zn", 0.5045, 0.674, 0.6854], ["O", 0.9686, 0.2224, 0.8445], ["O", 0.0052, 0.9919, 0.9631], ["Hf", 0.901, 0.5515, 0.7024], ["O", 0.6692, 0.8662, 0.9622], ["O", 0.1261, 0.0242, 0.9096], ["Hf", 0.5109, 0.3676, 0.6963], ["O", 0.9627, 0.1749, 0.9091], ["O", 0.4315, 0.8992, 0.7907], ["O", 0.6866, 0.8354, 0.6645], ["O", 0.4688, 0.9837, 0.9628], ["O", 0.9904, 0.4945, 0.9636], ["Hf", 0.246, 0.7621, 0.819], ["Hf", 0.3352, 0.2522, 0.808], ["O", 0.1681, 0.3365, 0.6656], ["O", 0.3332, 0.668, 0.9638], ["O", 0.9546, 0.7589, 0.7225], ["O", 0.9904, 0.4995, 0.6658], ["O", 0.8457, 0.6714, 0.6668], ["O", 0.2693, 0.1551, 0.8578], ["O", 0.6542, 0.0859, 0.8454], ["Hf", 0.2706, 0.7752, 0.9305], ["O", 0.8455, 0.1799, 0.9612], ["Hf", 0.3104, 0.007, 0.6934], ["O", 0.1844, 0.5476, 0.9172], ["Hf", 0.5999, 0.5759, 0.7522], ["O", 0.3108, 0.0891, 0.7813], ["O", 0.8261, 0.6361, 0.9025], ["Hf", 0.9356, 0.577, 0.8677], ["O", 0.8357, 0.8655, 0.9152], ["Zn", 0.1371, 0.4656, 0.694], ["O", 0.3317, 0.6529, 0.6679], ["O", 0.0017, 0.9578, 0.7813], ["Hf", 0.1252, 0.4132, 0.8194], ["Hf", 0.1137, 0.8973, 0.7521], ["O", 0.495, 0.0183, 0.667], ["O", 0.6363, 0.2578, 0.7821], ["Hf", 0.9795, 0.8192, 0.9323], ["Zn", 0.6838, 0.5005, 0.9348], ["O", 0.4278, 0.7599, 0.8442], ["O", 0.8971, 0.4048, 0.8969], ["O", 0.6682, 0.3365, 0.6666], ["O", 0.0872, 0.5852, 0.7212], ["O", 0.7806, 0.6245, 0.8454], ["O", 0.3437, 0.1655, 0.9615], ["O", 0.3472, 0.1876, 0.6658], ["O", 0.1756, 0.0563, 0.7175], ["O", 0.5376, 0.3242, 0.9072], ["Hf", 0.1835, 0.9435, 0.8722], ["Zn", 0.5078, 0.7586, 0.8065], ["O", 0.5103, 0.5056, 0.6638], ["O", 0.8338, 0.6664, 0.963], ["O", 0.6179, 0.036, 0.7323], ["O", 0.5193, 0.3376, 0.8386], ["Zn", 0.1817, 0.1762, 0.9411], ["Hf", 0.4319, 0.3726, 0.8759], ["O", 0.435, 0.7673, 0.9104], ["O", 0.0823, 0.2937, 0.7246], ["O", 0.6474, 0.103, 0.911]]}, "structure_after_r2scan": {"lattice_angstrom": [[9.228, 5.328, 0.0], [-9.228, 5.328, 0.0], [0.0, 0.0, 43.659]], "sites_fractional": [["Si", 0.9996, 0.4992, 0.6279], ["Si", 0.168, 0.8341, 0.6279], ["Si", 0.0003, 0.9999, 0.6274], ["Si", 0.1678, 0.334, 0.6283], ["Si", 0.3336, 0.664, 0.6299], ["Si", 0.3362, 0.1704, 0.6274], ["Si", 0.5024, 0.501, 0.6264], ["Si", 0.6726, 0.8356, 0.6272], ["Si", 0.5005, 0.0016, 0.6284], ["Si", 0.6689, 0.3338, 0.6279], ["Si", 0.8361, 0.6661, 0.6282], ["Si", 0.8333, 0.1658, 0.6279], ["C", 0.1682, 0.6665, 0.6145], ["C", 0.3347, 0.0018, 0.6136], ["C", 0.1679, 0.167, 0.6139], ["C", 0.3344, 0.5001, 0.6135], ["C", 0.5012, 0.8336, 0.6151], ["C", 0.5028, 0.3343, 0.6132], ["C", 0.6699, 0.6674, 0.6131], ["C", 0.8359, 0.002, 0.6129], ["C", 0.667, 0.1669, 0.6135], ["C", 0.8339, 0.4999, 0.6136], ["C", 0.001, 0.8333, 0.6136], ["C", 0.0006, 0.3332, 0.6139], ["Si", 0.1672, 0.6665, 0.5707], ["Si", 0.3336, 0.0004, 0.5702], ["Si", 0.1667, 0.1666, 0.5703], ["Si", 0.3331, 0.5001, 0.5703], ["Si", 0.4998, 0.8332, 0.5708], ["Si", 0.5006, 0.3333, 0.5699], ["Si", 0.6675, 0.6668, 0.57], ["Si", 0.8338, 0.0005, 0.5699], ["Si", 0.6665, 0.1667, 0.5702], ["Si", 0.8332, 0.4999, 0.5702], ["Si", 0.9999, 0.8331, 0.5702], ["Si", 0.0, 0.3332, 0.5704], ["C", 0.1667, 0.5, 0.5557], ["C", 0.3333, 0.8333, 0.5557], ["C", 0.1667, 1.0, 0.5557], ["C", 0.3333, 0.3333, 0.5557], ["C", 0.5, 0.6667, 0.5557], ["C", 0.5, 0.1667, 0.5557], ["C", 0.6667, 0.5, 0.5557], ["C", 0.8333, 0.8333, 0.5557], ["C", 0.6667, 1.0, 0.5557], ["C", 0.8333, 0.3333, 0.5557], ["C", 0.0, 0.6667, 0.5557], ["C", 0.0, 0.1667, 0.5557], ["Si", 0.1667, 0.5, 0.5124], ["Si", 0.3333, 0.8333, 0.5124], ["Si", 0.1667, 1.0, 0.5124], ["Si", 0.3333, 0.3333, 0.5124], ["Si", 0.5, 0.6667, 0.5124], ["Si", 0.5, 0.1667, 0.5124], ["Si", 0.6667, 0.5, 0.5124], ["Si", 0.8333, 0.8333, 0.5124], ["Si", 0.6667, 1.0, 0.5124], ["Si", 0.8333, 0.3333, 0.5124], ["Si", 0.0, 0.6667, 0.5124], ["Si", 0.0, 0.1667, 0.5124], ["C", 0.1667, 0.6667, 0.4979], ["C", 0.3333, 0.0, 0.4979], ["C", 0.1667, 0.1667, 0.4979], ["C", 0.3333, 0.5, 0.4979], ["C", 0.5, 0.8333, 0.4979], ["C", 0.5, 0.3333, 0.4979], ["C", 0.6667, 0.6667, 0.4979], ["C", 0.8333, 0.0, 0.4979], ["C", 0.6667, 0.1667, 0.4979], ["C", 0.8333, 0.5, 0.4979], ["C", 0.0, 0.8333, 0.4979], ["C", 0.0, 0.3333, 0.4979], ["Si", 0.1667, 0.6667, 0.4547], ["Si", 0.3333, 0.0, 0.4547], ["Si", 0.1667, 0.1667, 0.4547], ["Si", 0.3333, 0.5, 0.4547], ["Si", 0.5, 0.8333, 0.4547], ["Si", 0.5, 0.3333, 0.4547], ["Si", 0.6667, 0.6667, 0.4547], ["Si", 0.8333, 0.0, 0.4547], ["Si", 0.6667, 0.1667, 0.4547], ["Si", 0.8333, 0.5, 0.4547], ["Si", 0.0, 0.8333, 0.4547], ["Si", 0.0, 0.3333, 0.4547], ["C", 1.0, 0.5, 0.4404], ["C", 0.1667, 0.8333, 0.4404], ["C", 0.0, 0.0, 0.4404], ["C", 0.1667, 0.3333, 0.4404], ["C", 0.3333, 0.6667, 0.4404], ["C", 0.3333, 0.1667, 0.4404], ["C", 0.5, 0.5, 0.4404], ["C", 0.6667, 0.8333, 0.4404], ["C", 0.5, 1.0, 0.4404], ["C", 0.6667, 0.3333, 0.4404], ["C", 0.8333, 0.6667, 0.4404], ["C", 0.8333, 0.1667, 0.4404], ["Si", 1.0, 0.5, 0.397], ["Si", 0.1667, 0.8333, 0.397], ["Si", 0.0, 0.0, 0.397], ["Si", 0.1667, 0.3333, 0.397], ["Si", 0.3333, 0.6667, 0.397], ["Si", 0.3333, 0.1667, 0.397], ["Si", 0.5, 0.5, 0.397], ["Si", 0.6667, 0.8333, 0.397], ["Si", 0.5, 1.0, 0.397], ["Si", 0.6667, 0.3333, 0.397], ["Si", 0.8333, 0.6667, 0.397], ["Si", 0.8333, 0.1667, 0.397], ["C", 0.1667, 0.6667, 0.3826], ["C", 0.3333, 0.0, 0.3826], ["C", 0.1667, 0.1667, 0.3826], ["C", 0.3333, 0.5, 0.3826], ["C", 0.5, 0.8333, 0.3826], ["C", 0.5, 0.3333, 0.3826], ["C", 0.6667, 0.6667, 0.3826], ["C", 0.8333, 0.0, 0.3826], ["C", 0.6667, 0.1667, 0.3826], ["C", 0.8333, 0.5, 0.3826], ["C", 0.0, 0.8333, 0.3826], ["C", 0.0, 0.3333, 0.3826], ["H", 0.1667, 0.6667, 0.3581], ["H", 0.3333, 0.0, 0.3581], ["H", 0.1667, 0.1667, 0.3581], ["H", 0.3333, 0.5, 0.3581], ["H", 0.5, 0.8333, 0.3581], ["H", 0.5, 0.3333, 0.3581], ["H", 0.6667, 0.6667, 0.3581], ["H", 0.8333, 0.0, 0.3581], ["H", 0.6667, 0.1667, 0.3581], ["H", 0.8333, 0.5, 0.3581], ["H", 0.0, 0.8333, 0.3581], ["H", 0.0, 0.3333, 0.3581], ["Si", 0.9965, 0.4984, 0.0006], ["Si", 0.1626, 0.831, 0.0007], ["Si", 0.9987, 0.997, 0.0003], ["Si", 0.1646, 0.3337, 0.9994], ["Si", 0.3326, 0.6654, 0.0011], ["Si", 0.3348, 0.1655, 0.9993], ["Si", 0.4984, 0.5018, 0.9978], ["Si", 0.6656, 0.8373, 0.9995], ["Si", 0.4924, 0.9933, 0.9999], ["Si", 0.6647, 0.3311, 0.9992], ["Si", 0.8302, 0.6646, 0.0006], ["Si", 0.8333, 0.1669, 0.9993], ["C", 0.1649, 0.6656, 0.0144], ["C", 0.3296, 0.9982, 0.0146], ["C", 0.167, 0.1669, 0.0132], ["C", 0.3322, 0.4983, 0.0138], ["C", 0.498, 0.8319, 0.0149], ["C", 0.4996, 0.335, 0.0131], ["C", 0.664, 0.6674, 0.0132], ["C", 0.8338, 0.0011, 0.0142], ["C", 0.6633, 0.1632, 0.0131], ["C", 0.8298, 0.4976, 0.0143], ["C", 0.9972, 0.8306, 0.0149], ["C", 0.9988, 0.3327, 0.0144], ["Si", 0.1663, 0.6665, 0.0577], ["Si", 0.3325, 0.9996, 0.0577], ["Si", 0.1669, 0.1669, 0.0572], ["Si", 0.3334, 0.4994, 0.0574], ["Si", 0.4998, 0.8333, 0.0578], ["Si", 0.5, 0.334, 0.057], ["Si", 0.6657, 0.6666, 0.0571], ["Si", 0.8334, 0.0003, 0.0574], ["Si", 0.666, 0.1658, 0.0571], ["Si", 0.8323, 0.4992, 0.0576], ["Si", 0.9994, 0.8328, 0.0579], ["Si", 0.9998, 0.3329, 0.0576], ["C", 0.1667, 0.5, 0.072], ["C", 0.3333, 0.8333, 0.072], ["C", 0.1667, 1.0, 0.072], ["C", 0.3333, 0.3333, 0.072], ["C", 0.5, 0.6667, 0.072], ["C", 0.5, 0.1667, 0.072], ["C", 0.6667, 0.5, 0.072], ["C", 0.8333, 0.8333, 0.072], ["C", 0.6667, 1.0, 0.072], ["C", 0.8333, 0.3333, 0.072], ["C", 0.0, 0.6667, 0.072], ["C", 0.0, 0.1667, 0.072], ["Si", 0.1667, 0.5, 0.1153], ["Si", 0.3333, 0.8333, 0.1153], ["Si", 0.1667, 1.0, 0.1153], ["Si", 0.3333, 0.3333, 0.1153], ["Si", 0.5, 0.6667, 0.1153], ["Si", 0.5, 0.1667, 0.1153], ["Si", 0.6667, 0.5, 0.1153], ["Si", 0.8333, 0.8333, 0.1153], ["Si", 0.6667, 1.0, 0.1153], ["Si", 0.8333, 0.3333, 0.1153], ["Si", 0.0, 0.6667, 0.1153], ["Si", 0.0, 0.1667, 0.1153], ["C", 0.1667, 0.6667, 0.1298], ["C", 0.3333, 0.0, 0.1298], ["C", 0.1667, 0.1667, 0.1298], ["C", 0.3333, 0.5, 0.1298], ["C", 0.5, 0.8333, 0.1298], ["C", 0.5, 0.3333, 0.1298], ["C", 0.6667, 0.6667, 0.1298], ["C", 0.8333, 0.0, 0.1298], ["C", 0.6667, 0.1667, 0.1298], ["C", 0.8333, 0.5, 0.1298], ["C", 0.0, 0.8333, 0.1298], ["C", 0.0, 0.3333, 0.1298], ["Si", 0.1667, 0.6667, 0.173], ["Si", 0.3333, 0.0, 0.173], ["Si", 0.1667, 0.1667, 0.173], ["Si", 0.3333, 0.5, 0.173], ["Si", 0.5, 0.8333, 0.173], ["Si", 0.5, 0.3333, 0.173], ["Si", 0.6667, 0.6667, 0.173], ["Si", 0.8333, 0.0, 0.173], ["Si", 0.6667, 0.1667, 0.173], ["Si", 0.8333, 0.5, 0.173], ["Si", 0.0, 0.8333, 0.173], ["Si", 0.0, 0.3333, 0.173], ["C", 1.0, 0.5, 0.1873], ["C", 0.1667, 0.8333, 0.1873], ["C", 0.0, 0.0, 0.1873], ["C", 0.1667, 0.3333, 0.1873], ["C", 0.3333, 0.6667, 0.1873], ["C", 0.3333, 0.1667, 0.1873], ["C", 0.5, 0.5, 0.1873], ["C", 0.6667, 0.8333, 0.1873], ["C", 0.5, 1.0, 0.1873], ["C", 0.6667, 0.3333, 0.1873], ["C", 0.8333, 0.6667, 0.1873], ["C", 0.8333, 0.1667, 0.1873], ["Si", 1.0, 0.5, 0.2307], ["Si", 0.1667, 0.8333, 0.2307], ["Si", 0.0, 0.0, 0.2307], ["Si", 0.1667, 0.3333, 0.2307], ["Si", 0.3333, 0.6667, 0.2307], ["Si", 0.3333, 0.1667, 0.2307], ["Si", 0.5, 0.5, 0.2307], ["Si", 0.6667, 0.8333, 0.2307], ["Si", 0.5, 1.0, 0.2307], ["Si", 0.6667, 0.3333, 0.2307], ["Si", 0.8333, 0.6667, 0.2307], ["Si", 0.8333, 0.1667, 0.2307], ["C", 0.1667, 0.6667, 0.2451], ["C", 0.3333, 0.0, 0.2451], ["C", 0.1667, 0.1667, 0.2451], ["C", 0.3333, 0.5, 0.2451], ["C", 0.5, 0.8333, 0.2451], ["C", 0.5, 0.3333, 0.2451], ["C", 0.6667, 0.6667, 0.2451], ["C", 0.8333, 0.0, 0.2451], ["C", 0.6667, 0.1667, 0.2451], ["C", 0.8333, 0.5, 0.2451], ["C", 0.0, 0.8333, 0.2451], ["C", 0.0, 0.3333, 0.2451], ["H", 0.1667, 0.6667, 0.2696], ["H", 0.3333, 0.0, 0.2696], ["H", 0.1667, 0.1667, 0.2696], ["H", 0.3333, 0.5, 0.2696], ["H", 0.5, 0.8333, 0.2696], ["H", 0.5, 0.3333, 0.2696], ["H", 0.6667, 0.6667, 0.2696], ["H", 0.8333, 0.0, 0.2696], ["H", 0.6667, 0.1667, 0.2696], ["H", 0.8333, 0.5, 0.2696], ["H", 0.0, 0.8333, 0.2696], ["H", 0.0, 0.3333, 0.2696], ["O", 0.2755, 0.5993, 0.7942], ["Hf", 0.5098, 0.1507, 0.9324], ["O", 0.835, 0.408, 0.8368], ["O", 0.6992, 0.4968, 0.7192], ["O", 0.6859, 0.9051, 0.8839], ["Zn", 0.6941, 0.9075, 0.7469], ["O", 0.6058, 0.7369, 0.7725], ["O", 0.1522, 0.8207, 0.9624], ["O", 0.1672, 0.2485, 0.7929], ["Hf", 0.7428, 0.7545, 0.8763], ["O", 0.3453, 0.9422, 0.8469], ["O", 0.0672, 0.7742, 0.8398], ["Zn", 0.1322, 0.5701, 0.7619], ["O", 0.4996, 0.1782, 0.7152], ["Hf", 0.5111, 0.93, 0.8728], ["O", 0.7873, 0.6114, 0.7846], ["O", 0.5055, 0.4133, 0.7861], ["Hf", 0.012, 0.1532, 0.7602], ["Hf", 0.758, 0.9975, 0.928], ["O", 0.1026, 0.751, 0.9018], ["O", 0.6505, 0.7242, 0.7167], ["O", 0.4323, 0.4358, 0.7265], ["Hf", 0.9016, 0.7878, 0.8132], ["O", 0.9773, 0.9337, 0.8604], ["Hf", 0.8478, 0.8349, 0.6951], ["O", 0.7479, 0.829, 0.8287], ["O", 0.8153, 0.0855, 0.7786], ["Hf", 0.6892, 0.4213, 0.8103], ["O", 0.8944, 0.987, 0.7273], ["O", 0.1189, 0.7454, 0.7819], ["O", 0.536, 0.5804, 0.8914], ["O", 0.3209, 0.4095, 0.838], ["Hf", 0.48, 0.0521, 0.762], ["O", 0.0117, 0.3699, 0.7812], ["Hf", 0.07, 0.1424, 0.8763], ["O", 0.9928, 0.9948, 0.6653], ["O", 0.1632, 0.3358, 0.9609], ["Zn", 0.7535, 0.0114, 0.8191], ["O", 0.362, 0.9711, 0.905], ["O", 0.2648, 0.3368, 0.9033], ["O", 0.1768, 0.8466, 0.6652], ["Hf", 0.6825, 0.1667, 0.6951], ["O", 0.8183, 0.1582, 0.6653], ["Hf", 0.0025, 0.3657, 0.9318], ["O", 0.308, 0.9071, 0.7333], ["Zn", 0.8214, 0.2792, 0.7633], ["O", 0.657, 0.3241, 0.9612], ["Zn", 0.1092, 0.1655, 0.6936], ["Zn", 0.8196, 0.2491, 0.8635], ["Hf", 0.3802, 0.5561, 0.9259], ["O", 0.1221, 0.5679, 0.8445], ["O", 0.4966, 0.5108, 0.9592], ["O", 0.8231, 0.3368, 0.72], ["Zn", 0.5053, 0.6726, 0.6852], ["O", 0.9976, 0.2369, 0.8475], ["O", 0.0063, 0.9887, 0.9629], ["Hf", 0.905, 0.5476, 0.702], ["O", 0.6659, 0.8588, 0.9627], ["O", 0.1294, 0.0207, 0.9098], ["Hf", 0.5116, 0.3626, 0.696], ["O", 0.9577, 0.1652, 0.9111], ["O", 0.4409, 0.8966, 0.79], ["O", 0.688, 0.8327, 0.6645], ["O", 0.4681, 0.9803, 0.9625], ["O", 0.9902, 0.491, 0.9633], ["Hf", 0.2534, 0.7623, 0.8187], ["Hf", 0.3415, 0.2469, 0.8075], ["O", 0.1669, 0.3312, 0.6657], ["O", 0.3343, 0.6648, 0.9636], ["O", 0.9592, 0.7532, 0.7221], ["O", 0.9907, 0.4956, 0.6653], ["O", 0.8459, 0.6674, 0.6664], ["O", 0.2545, 0.1506, 0.856], ["O", 0.6632, 0.0831, 0.8454], ["Hf", 0.2735, 0.7723, 0.9307], ["O", 0.8436, 0.1752, 0.9615], ["Hf", 0.315, 0.0011, 0.6929], ["O", 0.186, 0.5449, 0.9174], ["Hf", 0.6065, 0.5684, 0.7521], ["O", 0.3162, 0.0825, 0.7804], ["O", 0.8298, 0.6315, 0.9026], ["Hf", 0.9426, 0.5728, 0.8673], ["O", 0.8346, 0.8602, 0.9163], ["Zn", 0.1335, 0.4546, 0.6943], ["O", 0.3332, 0.6513, 0.6676], ["O", 0.0055, 0.9472, 0.7815], ["Hf", 0.145, 0.4137, 0.8196], ["Hf", 0.1201, 0.8912, 0.7516], ["O", 0.4973, 0.0158, 0.6665], ["O", 0.6449, 0.2516, 0.7817], ["Hf", 0.9786, 0.8119, 0.9326], ["Zn", 0.6797, 0.4948, 0.9341], ["O", 0.4352, 0.7628, 0.8434], ["O", 0.9032, 0.4004, 0.8962], ["O", 0.6689, 0.3329, 0.6664], ["O", 0.0907, 0.5782, 0.721], ["O", 0.7844, 0.6155, 0.8455], ["O", 0.3447, 0.1633, 0.9614], ["O", 0.3472, 0.1824, 0.6658], ["O", 0.1797, 0.0502, 0.7174], ["O", 0.5324, 0.3176, 0.9064], ["Hf", 0.1888, 0.9391, 0.8721], ["Zn", 0.4952, 0.7326, 0.8048], ["O", 0.5091, 0.501, 0.664], ["O", 0.8323, 0.6626, 0.9629], ["O", 0.6225, 0.0299, 0.7313], ["O", 0.5209, 0.3182, 0.8389], ["Zn", 0.1816, 0.1714, 0.9419], ["Hf", 0.4304, 0.3729, 0.8738], ["O", 0.4374, 0.7645, 0.9103], ["O", 0.0832, 0.2825, 0.725], ["O", 0.6445, 0.0955, 0.9112]]}, "definitions": "The barrier for holes is the channel's valence edge less the insulator's, and that for electrons is the insulator's conduction edge less the channel's. By our own rule, the glass's valence edge passes over one filled level for every 20 anions, which in oxides usually puts it 0.2 to 0.7 eV under the highest, and with nitrogen can put it further. Its conduction edge passes over up to as many empty levels that are spread over fewer than ten atoms.", "run_times": ["r²SCAN and HSE06 on the channel's crystal (8 atoms): 8 s on 16 vCPUs (Intel Xeon).", "melt, quench and vibrations of the glass with PET-MAD, 6 runs (108 atoms): 2,441 to 2,652 s each on 4 vCPUs (AMD EPYC).", "r²SCAN relaxation of the glass in the DFT code, 6 runs (108 atoms): 126 to 662 s each on 16 vCPUs (AMD EPYC, Intel Xeon).", "levels of the glass in the DFT code, once with HSE06 and twice with dielectric-dependent PBE0, 6 runs (108 atoms): 443 to 1,115 s each on 16 vCPUs (AMD EPYC, Intel Xeon).", "melt and quench of the insulator on the channel with PET-MAD, 10 runs (280 atoms): 715 to 3,038 s each on 16 vCPUs (AMD EPYC, Intel Xeon).", "r²SCAN relaxation of the stack in the DFT code, 10 runs (376 atoms): 343 to 700 s each on 16 vCPUs (AMD EPYC, Intel Xeon)."]}